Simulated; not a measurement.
{"formula": "Sr(NO3)2", "space_group": "Pa-3", "property": "relaxed structure and ground state", "method": {"name": "SCAN", "program": "VASP 6.6.1", "in_general": "The crystal is relaxed with density functional theory in VASP, a plane-wave PAW code, using SCAN, a meta-GGA functional, with spin. DFT starts from a learned potential's guess (PET-MAD or PET-OMat) where that lies near the starting structure, and from the starting structure too where the guess goes far. A few collinear magnetic orders are tried wherever a moment survives, and the relaxation keeps the starting symmetry unless such an order lowers it. All this is at 0 K, for perfectly ordered crystals, without zero-point energy, spin–orbit coupling, a Hubbard U or long-range dispersion forces. VASP gives the energies, forces and stresses, and our own optimiser moves the atoms and the cell, with the stress corrected for the finite cutoff."}, "values": {"volume_Å3_per_atom": 12.78, "density_g_per_cm3": 3.05, "formation_energy_eV_per_atom": -1.176, "band_gap_eV": 4.38, "least_direct_gap_eV": 4.38, "magnetic_order": "none"}, "structure": {"cell": {"a": 7.721}, "sites": [["Sr", "4a", 0, 0, 0], ["N", "8c", 0.3403, 0.3403, 0.3403], ["O", "24d", 0.0277, 0.7305, 0.7792]], "relaxed_in": "SCAN", "starting_structure": "a measured one from the Crystallography Open Database", "before_relaxation": {"space_group": "Pa-3", "cell": {"a": 7.781}, "sites": [["Sr", "4a", 0, 0, 0], ["N", "8c", 0.3451, 0.3451, 0.3451], ["O", "24d", 0.0246, 0.7262, 0.785]]}}, "measured": ["Measured at an unlisted temperature: a = 7.781 Å (Nowotny and Heger, Acta Crystallographica C, 1983; COD 9011344). The relaxed volume is 2.3% smaller. In the measured cell, the relaxed fractional coordinates put every atom within 0.07 Å of its measured place."], "notes_on_the_results": {"notes": ["Relaxed Sr(NO₃)₂: space group Pa-3, 36 atoms in the primitive cell, 12.78 Å³ per atom, 3.05 g/cm³", "Neighbours: Sr has 12 O (6 at 2.70 and 6 at 2.80 Å) [distorted SrO₁₂ cuboctahedron]. N has 3 O at 1.25 Å. O has 1 N at 1.25 Å and 2 Sr at 2.70 and 2.80 Å.", "Formation energy: −1.176 eV per atom, from fcc Sr (space group Fm-3m, ferromagnetic in SCAN, unlike the real metal), N₂ molecules and O₂ molecules.", "Magnetism: no moments survive from a start with parallel spins.", "Band gap (SCAN): 4.38 eV, direct, at Γ."]}, "run_times": {"this_calculation": ["The learned potential PET-MAD, first guess at the structure, which DFT may not use (36 atoms): 12 s on 4 vCPUs (Intel Xeon).", "VASP, SCAN single point (36 atoms, 3×3×3 k-mesh, spin-polarised, light settings): 13 min on 4 vCPUs (AMD EPYC).", "VASP, SCAN single point (36 atoms, 54 k-points): 4.7 min on 16 vCPUs (AMD EPYC).", "The learned potential PET-OMat, finite-difference Hessian to precondition DFT's relaxation (36 atoms): 12 s on 4 vCPUs (AMD EPYC).", "VASP, SCAN relaxation (36 atoms, 3×3×3 k-mesh, 4 steps): 12 min on 16 vCPUs (AMD EPYC).", "VASP, SCAN single point with band energies (36 atoms, 3×3×3 k-mesh, bands at 24 k-points): 8.3 min on 16 vCPUs (AMD EPYC).", "Together these used 7.6 vCPU-hours."]}}